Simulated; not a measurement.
{"material": "amorphous Ge₃₂As₁₃Te₅₅", "family": "selector and phase-change alloys", "design": {"base": "Te", "second": "Ge", "second_percent": 32, "third": "As", "third_percent": 13, "fourth": null, "fourth_percent": 0}, "nominal_atomic_percent": {"As": 13.0, "Ge": 32.0, "Te": 55.0}, "method": "A learned potential (a NEP) cooled 6 melts of about 100 atoms (starting temperature 1200 K) at 0.7 to 2.1 K/ps, under 0.3 GPa, and another, PET-MAD, annealed them. r²SCAN+rVV10 then relaxed each glass's atoms and volume at 0 K. The melts were cooled under a load, which was chosen to bring six trial glasses near their measured densities. So fast a quench leaves more disorder than a real glass has, and the composition may really crystallise or unmix. The cells were relaxed in r²SCAN+rVV10 at one k-point, without spin, first by VASP and then more tightly by our DFT code, which moved a cell's atoms by up to 0.89 Å. The density, the neighbours, the spectrum and HSE06's levels are our DFT code's, of the cells as it left them. The moduli, the formation energy and any dielectric constant are VASP's, of the cells as VASP had left them. A cell counts as relaxed if no force is over 0.15 eV/Å. A learned potential proposes how the ions follow a strain or a field, and directions in which it slides are pinned. That can leave one cell's modulus a fifth too high. The moduli are Voigt's averages, an upper bound. Neighbours are counted within 0.4 Å of the sum of their covalent radii but not across four-membered rings, and their means are over the atoms. The mean bond length averages each kind of bond's median. The formation energy is from the elements' crystals and molecules, whose runs had their own cutoff and k-meshes, with no correction. The electrons' responses are plain r²SCAN's. The spectrum is our DFT code's, of independent electrons on a 2×2×2 mesh, with the empty bands raised by HSE06's shift. Tauc's line is fitted where α is 100,000 to 400,000 per cm. The index is at 1550 nm, from that spectrum alone. The index leaves out the defects' absorption, below the Tauc gap or under 0.25 eV in r²SCAN. A nearly gapless cell's index can be a fifth from the others'. In plain r²SCAN the mean gap of the cells is 0.40 eV at Γ, but 0.23 eV on the spectrum's mesh, so a gap at Γ can overstate a cell's band gap.", "check_against_measurements": {"summary": "Against measurements on chalcogenide films and glasses, this method's mean error, and its root-mean-square error in a change, were: density 3% low and 4% (32 cases, and 1 with no value); Young's modulus 14% low and 20% (32 cases); index 7% high and 11% (18 cases); dielectric constant κ 4% high and 24% (8 cases, and 2 with no value); Tauc gap 22% low and 29% (27 cases). Over amorphous materials of all sorts, they were 1% high and 2% for 50 bond lengths, and 1% high and 13% for 53 coordination numbers. Between like materials the Tauc gap did no better than predicting no change. There were too few cases to judge dielectric constant κ. No formation energy or thermal conductivity was compared. The check didn't have our DFT code's relaxation, spectra and levels, so the errors with those are untested.", "properties": {"density": {"bar": "met", "least_change_taken_as_resolved": "10%"}, "Young's modulus": {"bar": "missed, with an error in a change of 20%, against a bar of 13% and 44% for predicting no change", "least_change_taken_as_resolved": "22%"}, "refractive index": {"bar": "missed, with an error in a change of 11%, against a bar of 3.5% and 22% for predicting no change", "least_change_taken_as_resolved": "13%"}, "mean bond length": {"bar": "missed, with an error in a change of 2.7% among films, against a bar of 2% and 22% for predicting no change", "least_change_taken_as_resolved": "4%"}, "mean coordination number": {"bar": "missed, with an error in a change of 13% (15% among films), against a bar of 10% and 69% for predicting no change", "least_change_taken_as_resolved": "17%"}}, "failed": {"Tauc gap, between like materials": "an error in a change of 29%, against a bar of 9% and 24% for predicting no change"}}, "density_g_per_cm3": {"mean": 5.383, "standard_error": 0.024, "cells": 6}, "youngs_modulus_gpa": null, "refractive_index": {"mean": 4.331, "standard_error": 0.081, "cells": 6}, "static_dielectric_constant": null, "tauc_gap_ev": {"mean": 0.554, "standard_error": 0.061, "cells": 6}, "mean_coordination": {"mean": 2.766, "standard_error": 0.022, "cells": 6}, "mean_bond_length_angstrom": {"mean": 2.636, "standard_error": 0.009, "cells": 6}, "formation_energy_ev_per_atom": {"mean": 0.064, "standard_error": 0.003, "cells": 6}, "reuss_lower_bound_on_youngs_modulus_gpa": null, "neighbours": {"As": {"As": {"number": 0.667, "median_distance_angstrom": 2.487}, "Ge": {"number": 1.026, "median_distance_angstrom": 2.482}, "Te": {"number": 1.308, "median_distance_angstrom": 2.637}}, "Ge": {"As": {"number": 0.419, "median_distance_angstrom": 2.482}, "Ge": {"number": 0.314, "median_distance_angstrom": 2.546}, "Te": {"number": 2.869, "median_distance_angstrom": 2.657}}, "Te": {"As": {"number": 0.31, "median_distance_angstrom": 2.637}, "Ge": {"number": 1.666, "median_distance_angstrom": 2.657}, "Te": {"number": 0.249, "median_distance_angstrom": 2.823}}}, "spectrum": {"note": "Near and below the gap it includes the defect states that so fast a quench leaves. There one cell's transition can dominate, and so coarse a mesh can exaggerate it. Points that those lowest transitions dominate are left out.", "photon_energy_ev": [0.1, 1.1, 1.6, 2.1, 2.6, 3.1, 3.6], "epsilon_2": [0.0, 7.01, 10.482, 13.189, 14.374, 14.531, 14.243]}, "each_cells_hse06_gap_between_levels_at_gamma_ev": [0.762, 0.404, 0.425, 0.655, 0.849, 0.656], "hse06_shift_of_the_spectrum_ev": 0.292, "each_cells_refractive_index": [4.638, 4.481, 4.362, 4.168, 4.21, 4.164], "notes_on_the_results": {"why_null": "Values of youngs_modulus_gpa, reuss_lower_bound_on_youngs_modulus_gpa and static_dielectric_constant that aren't known to be sound are left out.", "remarks": ["1 of the 6 melts showed Bragg peaks at first, and ended amorphous only when cooled again, faster.", "Cell 2 gave no response to a field. As VASP had left it, its gap in r²SCAN is under 0.25 eV, which is too narrow for a finite field.", "Cell 3 gave no response to a field. As VASP had left it, its gap in r²SCAN is under 0.25 eV, which is too narrow for a finite field.", "HSE06's highest filled and lowest empty levels at Γ may be a defect's.", "HSE06's shift is how much further apart it puts the six levels on each side of the gap, on average, than r²SCAN does.", "Tauc's line is fitted to the cells' mean r²SCAN spectrum of independent electrons, raised by HSE06's shift, where α is 100,000 to 400,000 cm⁻¹.", "The cells that have a spectrum have a mean density of 5.383 g/cm³.", "These cells' mean spectrum absorbs at the index's wavelength (α is about 40,000 cm⁻¹), so that figure is the real part."]}, "run_times": ["melt and quench on a learned NEP in LAMMPS, and an anneal on PET-MAD-S 1.6, 6 runs (96 to 102 atoms): 930 to 1,210 s each on 4 vCPUs (AMD EPYC).", "r²SCAN+rVV10 relaxation in our DFT code, 6 runs (96 to 102 atoms): 306 to 565 s each on 8 vCPUs (AMD EPYC).", "r²SCAN optical spectrum and HSE06 levels in our DFT code, 6 runs (96 to 102 atoms): 113 to 289 s each on 16 vCPUs (AMD EPYC, Intel Xeon)."]}